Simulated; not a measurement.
{"formula": "CeAuAl", "space_group": "Pnma", "property": "plasma frequency and Fermi velocity", "method": {"name": "r²SCAN", "program": "The DFT code and BoltzTraP2 26.3.1", "known_error": "In our tests on 28 metals, its plasma frequencies missed the measured ones by 13% in the median and were mostly too high, most of all in the magnets Fe and FeSn, at 1.7 and 2.6 times the measured."}, "notes": ["BoltzTraP2 interpolated the bands from 899 irreducible k-points. The sums over the Fermi surface are at 300 K, without spin–orbit coupling. The plasma frequency is Drude's, unscreened. All electrons are taken to have one mean free path λ, which isn't calculated. Correlations that make electrons heavier are left out.", "These are the figures of the magnetic order that is given, and can change much with that order.", "Where Ce's 4f states lie at the Fermi level, their correlation can make the real velocity and plasma frequency far lower.", "The remaining notes are on the crystal's structure and ground state.", "r²SCAN leaves the 4f electron of trivalent Ce at the Fermi level, which can make an insulator a metal. A partly filled 4f shell has several states in r²SCAN, and a calculation can end in one that is up to 0.1 eV per atom above the lowest.", "r²SCAN can give a metal moments that are too large, or that the real one lacks, and can choose the wrong order."], "caution": "The crystal's structure or ground state is in some doubt; see the notes after the results.", "values": {"plasma_frequency_eV": 2.54, "rms_fermi_velocity_1e5_m_per_s": 2.36, "resistivity_times_mean_free_path_1e-16_ohm_m2": 20.4, "lowest_plasma_frequency_eV": 2.32, "highest_plasma_frequency_eV": 2.86, "resistivity_times_mean_free_path_along_best_axis_1e-16_ohm_m2": 15.9, "resistivity_times_mean_free_path_along_worst_axis_1e-16_ohm_m2": 25.0, "spin_polarisation_of_current_percent": -29}, "structure": {"cell": {"a": 7.574, "b": 4.596, "c": 7.733}, "sites": [["Ce", "4c", 0.0099, 0.25, 0.1954], ["Au", "4c", 0.2978, 0.25, 0.9084], ["Al", "4c", 0.172, 0.25, 0.5815]], "relaxed_in": "r²SCAN", "starting_structure": "a calculated one from the Materials Project"}, "ground_state": {"method": "r²SCAN", "program": "dft", "energy_above_hull_meV_per_atom": 0, "magnetic_order": "ferromagnetic", "kind_of_order_is_decided_in_this_method": false}, "notes_on_the_results": {"notes": ["The plasma frequency is 2.86 eV along b, 2.41 along c and 2.32 along a, with a root mean square of 2.54.", "The resistivity times λ is 15.9 × 10⁻¹⁶ Ω m² along b, 22.8 along c and 25.0 along a, with a harmonic mean of 20.4.", "The mean plasma frequency is 1.51 eV for the majority spin and 2.04 eV for the minority spin, which add in squares. In these sums the two spins have 0.56 and 0.44 states per eV and atom, with root-mean-square velocities of 1.87 and 2.86 × 10⁵ m/s. With one relaxation time, the current's spin polarisation is 29%, in favour of the minority spin.", "The remaining notes are on the crystal's structure and ground state.", "Learned potentials relaxed some other structures of this formula and put them higher, and DFT didn't calculate them, so one may still be lower.", "The magnetic order is undecided, since the lowest states are too close to rank with confidence."]}, "run_times": {"this_property": ["r²SCAN single point with band energies, 8 runs (12 atoms, 384 k-points, spin-polarised): from 1.8 min (bands at 63 k-points) to 4.7 min (bands at 450 k-points) on 16 vCPUs (AMD EPYC), summing to 24 min.", "BoltzTraP2, band interpolation and Boltzmann transport, 4 runs (12 atoms, 17 bands): from 3 s (63 irreducible k-points) to 7 s (899 irreducible k-points) on 4 vCPUs (Intel Xeon), summing to 18 s.", "Together these used 6.3 vCPU-hours."]}}